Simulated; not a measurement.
{"formula": "Sr2CaZn9", "space_group": "R-3m", "property": "orbital make-up of the electronic states", "method": {"name": "r²SCAN, with Löwdin's projections of the states", "program": "our DFT code", "known_error": "In our tests on 61 crystals, our DFT code and VASP agreed within 0.05 eV on a centre and 1 point on a share nine times in ten, but another choice of orbitals often changes a share by 10 to 60% of itself, and typically moves a centre by 0.1 eV, or by 0.3 for an early metal's d and 0.7 for a metal's p."}, "notes": ["Our DFT code projects the states on free atoms' orbitals, made orthogonal by Löwdin's method, and our own script averages over energy, so counts and shares are approximate.", "A shell's centre is the mean energy of the middle 80% of its filled states, over all its element's atoms, and its marks are the means around their 10% and 90% points. Its count includes its share of the bonds, so a formally empty shell has one too.", "In our tests against measurement (in arXiv:1505.05245 and arXiv:2007.11150), r²SCAN put the d states of Zn and Cd 1.6 to 3.2 eV too high.", "Energies are from the Fermi level, and states are counted down to −17 eV. A shell may have gaps between its marks, so its centre is a mean and needn't be a level. Weight in a distant band can pull a mark far out, and the centre too.", "Densities of states are of both spins, and are converged to about 5%, except beside narrow peaks and in dips. Those at the Fermi level are averaged over about 0.1 eV, so beside a steep edge they take in its tail.", "The empty d shells of Sr and Ca are projected on for the shares, and not for the counts.", "The d shells of Sr and Ca are wide enough to take in part of the neighbours' states, so their weight at the Fermi level can be too high."], "caution": "Some of these results are doubtful; see the notes after them.", "values": {"filled_shells": {"Zn 3d": {"electrons_per_atom": 10.0, "centre_eV": -7.41, "lower_mark_eV": -7.9, "upper_mark_eV": -7.0}}, "states_at_the_fermi_level_per_eV_per_atom": 0.43, "mean_states_per_eV_per_atom_in_ranges_from_the_fermi_level": {"−1.5 to 0 eV": 0.42, "−0.3 to 0 eV": 0.42, "0 to 0.3 eV": 0.4, "0 to 1.5 eV": 0.38}, "shares_at_the_fermi_level_percent": {"Sr 4d": 29, "Ca 3d": 12, "Zn 3d": 1, "the rest": 57}, "states_at_the_fermi_level_per_eV_per_atom_of_its_element": {"Sr 4d": 0.74, "Ca 3d": 0.64, "Zn 3d": 0.008}}, "structure": {"cell": {"a": 5.584, "c": 26.195}, "sites": [["Sr", "6c", 0, 0, 0.1423], ["Ca", "3a", 0, 0, 0], ["Zn", "3b", 0, 0, 0.5], ["Zn", "6c", 0, 0, 0.3344], ["Zn", "18h", 0.1655, 0.8345, 0.2545]], "relaxed_in": "r²SCAN", "starting_structure": "a calculated one from the Alexandria database"}, "ground_state": {"method": "r²SCAN", "program": "our DFT code", "energy_above_hull_meV_per_atom": 69, "magnetic_order": "none"}, "notes_on_the_results": {"notes": ["Within 1.5 eV of the Fermi level the density of states, per eV and atom and averaged over about 0.1 eV, is highest (0.61) at −0.50 eV. Within 1.5 eV of the Fermi level it is lowest (0.28) at the lower end of that range.", "The rest of the states lies in shells that aren't named, such as most elements' outer s, or in no orbital, as between the atoms. At the Fermi level it is so large that the named shells are a poor description. Most metals' empty p shells aren't projected on, so their neighbours' counts and shares take in part of that weight."]}, "run_times": {"this_property": ["Our DFT code, r²SCAN single point with density of states, 2 runs (12 atoms, 8×8×8 k-mesh, 14×14×14 k-mesh for the density of states): 30 to 39 s each on 16 vCPUs (AMD EPYC).", "Of these, the runs added for the analysis of the shells (methods run: r²SCAN) used 10 vCPU-minutes.", "Of these, the runs added for the analysis of the Fermi level (methods run: r²SCAN) used 8.0 vCPU-minutes.", "A calculation may also rest on runs that weren't added for it."]}}